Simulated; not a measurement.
{"formula": "Sr3BiN", "space_group": "P6_3/mmc", "property": "band gap under pressure", "method": {"name": "r²SCAN+rVV10, from cells of slightly less and more volume with the shape and atoms relaxed, at 0 K", "program": "dft", "known_error": "In our tests of r²SCAN on nine mostly stiff crystals without moments, the gap's dE/d ln V was on average 1.0 eV from the measured one and its dE/dP 7 meV per GPa, though a soft crystal's error per GPa can be many times that."}, "notes": ["The slopes leave out spin–orbit coupling, which can change them.", "The remaining notes are on the crystal's structure and ground state.", "Without spin–orbit coupling, the gap in r²SCAN+rVV10 of a compound of Pb, Bi or Po can be far wider than the real one, as it is in PbTe and Bi₂Te₃.", "With spin–orbit coupling a gap in r²SCAN+rVV10 is usually too narrow, so it needn't be nearer the real one than the gap without."], "structure": {"cell": {"a": 7.279, "c": 6.34}, "sites": [["Sr", "6h", 0.8455, 0.691, 0.25], ["Bi", "2c", "1/3", "2/3", 0.25], ["N", "2a", 0, 0, 0]], "relaxed_in": "r²SCAN+rVV10", "starting_structure": "a calculated one from the Alexandria database"}, "values": {"gap_slope_with_pressure_meV_per_GPa": 87.2, "gap_slope_with_log_volume_eV": -2.99, "least_direct_gap_slope_with_log_volume_eV": -2.99, "hydrostatic_bulk_modulus_GPa": 34.4}, "ground_state": {"method": "r²SCAN+rVV10", "program": "dft", "energy_above_hull_meV_per_atom": 19, "band_gap_eV": 0.77, "band_gap_with_spin_orbit_eV": 0.58, "magnetic_order": "none"}, "notes_on_the_results": {"notes": ["With 2% less and more volume (steps of 0.02 in ln V), and the shape and atoms relaxed, the pressure changes by +0.71 and −0.66 GPa, which is a bulk modulus of 34.4 GPa. Each 1% of volume changes a by 0.36% and c by 0.29%.", "The r²SCAN+rVV10 gap changes by +61 meV when squeezed and by −59 meV when stretched, so dE/d ln V is −2.99 eV and dE/dP is 87.2 meV per GPa.", "The gap stays direct, so the least direct gap has nearly the same slope.", "The remaining notes are on the crystal's structure and ground state.", "The crystal lies 19 meV per atom above another structure of this formula, one from the Materials Project in space group Pm-3m."]}, "run_times": {"this_property": ["r²SCAN+rVV10 relaxation in a fixed cell, 5 runs (10 atoms, 150 k-points): from 7 s (1 step) to 10 s (3 steps) on 16 vCPUs (AMD EPYC), summing to 40 s.", "r²SCAN+rVV10 single point with band energies, 3 runs (10 atoms, 5×5×5 k-mesh, bands at 28 k-points): 15 to 17 s each on 4 vCPUs (AMD EPYC), summing to 48 s.", "Together these used 14 vCPU-minutes."]}}